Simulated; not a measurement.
{"formula": "BaAu3As3", "space_group": "Pm-3n", "property": "relaxed structure and formation energy", "method": {"name": "r²SCAN+rVV10", "program": "our DFT code"}, "notes": ["A learned potential took the relaxation's first steps, and DFT finished it. No distortion of lower symmetry was looked for, except any that an order of spins or orbitals brings, so the crystal may be unstable against one.", "The values with spin–orbit coupling rest on a further run, with no atom moved. All the others leave it out. In our tests on six compounds, our DFT code and VASP differed by 0.01 eV per atom on average in the coupling's effect on the formation energy.", "The hull is built from a list of measured and predicted phases of these elements, in the same method. Most of those were relaxed by a learned potential and then loosely by DFT, which in a few left the potential's cell as it was.", "In our tests the cohesive energies of 22 transition metals missed by 0.4 eV per atom on average, and a compound carries its elements' errors in proportion.", "The states at the Fermi level are averaged over about 0.1 eV.", "The formation energy is relative to bcc Ba, fcc Au and grey As.", "Our list of phases has no other structure of this formula, so none was compared."], "values": {"formation_energy_eV_per_atom": -0.353, "energy_above_hull_meV_per_atom": 133, "cohesive_energy_eV_per_atom": 3.62, "band_gap_eV": 0.0, "states_at_fermi_level_per_eV_per_atom": 0.31, "unenhanced_sommerfeld_coefficient_mJ_per_K2_per_mol_of_atoms": 0.74, "density_g_per_cm3": 8.91, "volume_Å3_per_atom": 25.37, "magnetic_order": "none", "formation_energy_with_spin_orbit_eV_per_atom": -0.367, "band_gap_with_spin_orbit_eV": 0.0, "states_at_fermi_level_with_spin_orbit_per_eV_per_atom": 0.32, "dimensions_of_bonding": 3, "is_polar": false, "nearest_neighbours_Å": {"Au–As": 2.5, "Ba–Au": 3.96}, "neighbours": {"Ba": "12 Au at 3.96 Å and 12 As at 3.96 Å [BaAs₁₂ icosahedron]", "Au": "4 As at 2.50 Å, 2 Au at 3.54 Å and 4 Ba at 3.96 Å [AuAs₄ tetrahedron, angles 90 to 120°]", "As": "4 Au at 2.50 Å and 4 Ba at 3.96 Å"}, "lowest_mixture_of_other_formulas": [{"formula": "BaAu2As4", "space_group": "Fddd", "share_of_atoms": 0.667, "formation_energy_eV_per_atom": -0.498, "structure_is_by_analogy": true}, {"formula": "Au", "share_of_atoms": 0.191}, {"formula": "BaAuAs", "space_group": "P6_3/mmc", "share_of_atoms": 0.143, "formation_energy_eV_per_atom": -1.08, "structure_is_from": "the Materials Project"}], "energy_above_that_mixture_meV_per_atom": 133}, "structure": {"cell": {"a": 7.082}, "sites": [["Ba", "2a", 0, 0, 0], ["Au", "6c", 0.25, 0, 0.5], ["As", "6d", 0.25, 0.5, 0]], "relaxed_in": "r²SCAN+rVV10", "before_relaxation": {"source": "a calculated one from the Alexandria database", "space_group": "Pm-3n", "cell": {"a": 7.208}, "sites": [["Ba", "2a", 0, 0, 0], ["Au", "6c", 0.25, 0, 0.5], ["As", "6d", 0.25, 0.5, 0]]}}, "notes_on_the_results": {"notes": ["Through its 12 As, Ba shares faces with 8 Ba and 12 Au, edges with 6 Ba, and corners with 12 Au. Through its 4 As, Au shares faces with 4 Ba, edges with 2 Au, and corners with 4 Ba and 8 Au (Au–As–Au 120°).", "No lower state came from starting with parallel spins."], "on_the_method": {"known_error": "On compounds with a large volume per atom in our tests, it missed measured formation enthalpies by 0.06 eV per atom and volumes by 1.7% on average. Its competing phases and elements may have used any of our builds. Put on one zero, their energies agreed within 0.13 meV per atom in nine of ten, but about one magnetic run in fifty ended in another state."}}, "run_times": {"relaxation_and_ground_state": ["The learned potential PET-MAD, first guess at the structure, which DFT may not use (14 atoms): 13 s on 4 vCPUs (AMD EPYC).", "Our DFT code, r²SCAN+rVV10 single point, 5 runs (14 atoms): from 11 s (5×5×5 k-mesh, light settings) to 31 s (5×5×5 k-mesh, spin-polarised, light settings) on 4 vCPUs (Intel Xeon), summing to 1.8 min.", "Our DFT code, r²SCAN+rVV10 relaxation (14 atoms, 108 k-points, 5 steps): 10 s on 16 vCPUs (Intel Xeon).", "Our DFT code, r²SCAN+rVV10 single point with band energies, 2 runs (14 atoms, 128 k-points, bands at 48 k-points): 44 s each on 16 vCPUs (Intel Xeon).", "Our DFT code, r²SCAN+rVV10 single point with density of states (14 atoms, 54 k-points, 432-point k-mesh for the density of states): 11 s on 16 vCPUs (Intel Xeon).", "Our DFT code, r²SCAN+rVV10+SOC single point with density of states (14 atoms, 54 k-points, 432-point k-mesh for the density of states): 33 s on 16 vCPUs (Intel Xeon).", "Together these used 46 vCPU-minutes."]}}